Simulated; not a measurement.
{"formula": "LaMgZn2", "space_group": "Fm-3m", "property": "surface energy and work function", "of": {"face": "(1 0 0)", "terminations": ["LaMg, with 2 Zn at 1.77 Å beneath it as cut", "2 Zn, with LaMg at 1.76 Å beneath it as cut"]}, "method": {"name": "r²SCAN on a slab", "program": "dft", "known_error": "In our r²SCAN tests, work functions were 0.2 eV too low on average and up to 0.7 (37 faces of 16 crystals), and five elements' mean surface energies within 21% of measurement; compounds' are untested."}, "notes": ["The surface stress is rough: in our test on one face of a metal, it went from 0.8 to 1.9 N/m with the mesh and the thickness.", "The cut breaks 16.0 La–Zn (3.06 Å), 16.0 Mg–Zn (3.06 Å) and 8.0 La–Mg (3.53 Å) bonds per nm², for the two new faces together.", "The slab's two sides differ, so its energy and stress are their means, and any pair of numbers is in the order of the terminations.", "The slab is bare and stoichiometric. A learned potential (PET-OMat) chose its cut and starting positions, from which r²SCAN relaxed it, with its middle held. A reconstruction may have been missed, and no other thickness was tried."], "values": {"mean_surface_energy_J_per_m2": 1.15, "work_function_eV": [3.13, 3.97], "mean_tensile_surface_stress_averaged_over_directions_N_per_m": 0.9, "outer_atoms_move_out_from_slab_middle_A": [{"La": 0.0, "Mg": -0.16}, {"Zn": -0.04}]}, "structure": {"cell": {"a": 7.062}, "sites": [["La", "4a", 0, 0, 0], ["Mg", "4b", 0.5, 0.5, 0.5], ["Zn", "8c", 0.25, 0.25, 0.25]], "relaxed_in": "r²SCAN", "starting_structure": "a calculated one from the Alexandria database", "slab": {"atoms": 16, "thickness_A": 14.1, "surface_cell": {"a": 4.99, "b": 4.99, "gamma": 90.0}}}, "ground_state": {"method": "r²SCAN", "program": "dft", "energy_above_hull_meV_per_atom": 0, "magnetic_order": "none"}, "notes_on_the_results": {"notes": ["Another cut of this face gives 1.16 J/m²."]}, "run_times": {"this_property": ["The learned potential PET-OMat, first guess at the structure, which DFT may not use (4 atoms): 9 s on 4 vCPUs (AMD EPYC).", "The learned potential PET-OMat, screening and relaxations of candidate slabs, 3 runs (at most 112 atoms): from 28 s (1 face) to 87 s (8 faces) on 16 vCPUs, summing to 2.5 min.", "r²SCAN relaxation in a fixed cell, 6 runs (cell with vacuum): from 16 s (16 atoms, 64 k-points, 4 steps) to 80 s (32 atoms, 32 k-points, 5 steps) on 16 vCPUs (AMD EPYC), summing to 4.1 min.", "r²SCAN single point, 7 runs: from 14 s (16 atoms, 121 k-points, cell with vacuum) to 82 s (32 atoms, 77 k-points, cell with vacuum) on 16 vCPUs, summing to 4.5 min.", "r²SCAN single point, 4 runs: from 19 s (4 atoms, 2,299 k-points) to 43 s (16 atoms, 121 k-points, cell with vacuum) on 4 vCPUs, summing to 1.9 min.", "Together these used 3.1 vCPU-hours.", "These runs were for 6 cuts of its faces together."]}}